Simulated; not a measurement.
{"formula": "Li2CaPbF8", "space_group": "I-4", "property": "orbital make-up of the electronic states", "method": {"name": "r²SCAN, with Löwdin's projections of the states", "program": "our DFT code", "known_error": "In our tests on 61 crystals, our DFT code and VASP agreed within 0.05 eV on a centre and 1 point on a share nine times in ten, but another choice of orbitals often changes a share by 10 to 60% of itself, and typically moves a centre by 0.1 eV, or by 0.3 for an early metal's d and 0.7 for a metal's p."}, "notes": ["Our DFT code projects the states on free atoms' orbitals, made orthogonal by Löwdin's method, and our own script averages over energy, so counts and shares are approximate.", "A shell's centre is the mean energy of the middle 80% of its filled states, over all its element's atoms, and its marks are the means around their 10% and 90% points. Its count includes its share of the bonds, so a formally empty shell has one too.", "What a shell has below the lowest energy that is counted, as in the 2s bands of N, O and F, is left out, so its count can be short.", "Energies are from the valence-band top, and states are counted down to −12 eV, or −17 for Pb 6s. A shell may have gaps between its marks, so its centre is a mean and needn't be a level. Weight in a distant band can pull a mark far out, and the centre too.", "The shares of the highest filled and the lowest empty state are means over any states that are degenerate with them. Those within 0.3 eV can differ, since a flatter band nearby can outweigh that state.", "The rest of the states lies in shells that aren't named, such as most elements' outer s, or in no orbital, as between the atoms. Most metals' empty p shells aren't projected on, so their neighbours' counts and shares take in part of that weight.", "The empty d shell of Ca is projected on for the shares, and not for the counts.", "The d shell of Ca is wide enough to take in part of the neighbours' states, so its weight in the filled states can be too high.", "These states are calculated without spin–orbit coupling, which would split Pb 6p.", "The remaining notes are on the crystal's structure and ground state.", "The gap of a halide in r²SCAN is typically 25 to 35% too narrow, by our tests."], "values": {"filled_shells": {"Pb 6s": {"electrons_per_atom": 0.8, "centre_eV": -5.92, "lower_mark_eV": -6.0, "upper_mark_eV": -5.9}, "Pb 6p": {"electrons_per_atom": 0.7, "centre_eV": -2.94, "lower_mark_eV": -3.1, "upper_mark_eV": -2.3}, "F 2p": {"electrons_per_atom": 5.7, "centre_eV": -1.22, "lower_mark_eV": -2.8, "upper_mark_eV": -0.2}}, "shares_within_0.3_eV_of_the_valence_band_top_percent": {"F 2p": 99}, "shares_within_0.3_eV_of_the_conduction_band_bottom_percent": {"Pb 6s": 43, "F 2p": 40, "the rest": 17}, "shares_of_the_highest_filled_state_percent": {"F 2p": 100}, "shares_of_the_lowest_empty_state_percent": {"Pb 6s": 40, "F 2p": 36, "the rest": 23}}, "structure": {"cell": {"a": 5.14, "c": 10.65}, "sites": [["Li", "2a", 0, 0, 0], ["Li", "2c", 0, 0.5, 0.25], ["Ca", "2b", 0, 0, 0.5], ["Pb", "2d", 0, 0.5, 0.75], ["F", "8g", 0.1529, 0.2817, 0.9124], ["F", "8g", 0.1785, 0.7807, 0.3246]], "relaxed_in": "r²SCAN", "starting_structure": "a calculated one from the Alexandria database"}, "ground_state": {"method": "r²SCAN", "program": "our DFT code", "energy_above_hull_meV_per_atom": 5, "magnetic_order": "none"}, "run_times": {"this_property": ["Our DFT code, r²SCAN single point with density of states, 2 runs (12 atoms, 6×6×6 k-mesh, 12×12×12 k-mesh for the density of states): 26 to 29 s each on 16 vCPUs (Intel Xeon).", "Of these, the runs added for the analysis of the shells (methods run: r²SCAN) used 7.7 vCPU-minutes.", "Of these, the runs added for the analysis of the band edges (methods run: r²SCAN) used 6.9 vCPU-minutes.", "A calculation may also rest on runs that weren't added for it."]}}